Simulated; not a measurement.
{"series": "on α-cristobalite SiO₂(101) with 4.9 single silanols per nm²: first SiH₃Me binds at O–H and loses H as H₂; and in this step HY replaces the grafted group's H with Y, releasing H₂", "what_changes": "the molecule HY", "about": "These values are gathered from the members' own records, and the series may have further members that aren't given here. A pair of members is compared in the methods that have both. The methods disagree on it if two put it in opposite orders, each by more than any stated margin, and it's otherwise too close to tell if one is within that margin. Signs are counted likewise. A percentage is null where the mean size is within the margin. Agreement between methods doesn't show that they're right.", "quantities": [{"quantity": "the barrier from the lowest earlier minimum on the surface to the saddle, in eV", "methods_and_checks": ["Plane-wave PAW DFT on slabs in VASP 6.6.1, with no zero-point terms. A learned potential proposed the structures, r²SCAN+rVV10 converged them, and any other method is a single point on those. This sort of step missed our check against measurements. Against 4 measured apparent activation energies, of silanes with silica's OH and of water with Al–CH₃, with zero-point terms added, r²SCAN+rVV10 was off by 0.27 eV on average (31% of their mean size), and too low in 2. On the same structures the error was 0.26 eV (30%) in HSE06-D3(BJ), 0.28 eV (33%) in rev-vdW-DF2, 0.48 eV (56%) in RPBE. Of 5 differences over 0.3 eV between those cases, r²SCAN+rVV10 had the right sign in 3, and was off by 0.45 eV (55%) on average. One reference was measured in supercritical CO₂, and one is our slope through two measured rates. No barrier of a metal precursor, or on a nitride, was checked. As a rough test of energies, one molecule's ligand exchanges in r²SCAN+rVV10 released this share of a whole cycle's measured heat, which includes the film's condensation: 72% for Al₂O₃. These checks, and any counts of repeated searches, are from calculations in our DFT code, another code. On our DFT code's structures for 81 cases, VASP's barriers and energies differed from that code's by a mean 0.016 eV in r²SCAN+rVV10 (1.4% of their mean size), by 0.009 eV or less in HSE06-D3(BJ) and RPBE (under 1%), and by 0.031 eV in rev-vdW-DF2 (3%). In the 38 quickest of 64 cases that were repeated whole, r²SCAN+rVV10's values differed by a median 0.013 eV (1%). But three of those searches ended with another path or site, and had values up to fourfold, or 1.5 eV, apart. RPBE has no dispersion term, so can put a state that dispersion binds, as it does a large adsorbed molecule, far too high. The methods' agreement is therefore also counted without it. A value “on a cluster” is a hybrid's on the slab, corrected to the named method on a cluster that is cut from it, and so isn't independent of that hybrid's."], "members": [{"member": "H₂O", "r²SCAN+rVV10": 1.25, "CCSD(T) on a cluster": 1.6, "HSE06-D3(BJ)": 1.35, "rev-vdW-DF2": 1.27, "RPBE": 1.44, "ωB97M-V on a cluster": 1.52}, {"member": "NH₃", "note": "Its own record lists a doubt.", "r²SCAN+rVV10": 1.3, "CCSD(T) on a cluster": 1.57, "HSE06-D3(BJ)": 1.36, "rev-vdW-DF2": 1.3, "RPBE": 1.47, "ωB97M-V on a cluster": 1.49}], "agreement": {"margin": 0.03, "all methods but CCSD(T) on a cluster and RPBE and ωB97M-V on a cluster": {"on_each_member's_sign": {"agree": 2, "disagree": 0}, "on_each_pair's_order": {"agree": 0, "disagree": 0, "too_close_to_tell": 1}}, "all methods": {"on_each_member's_sign": {"agree": 2, "disagree": 0}, "on_each_pair's_order": {"agree": 0, "disagree": 0, "too_close_to_tell": 1}}, "HSE06-D3(BJ) against r²SCAN+rVV10": {"on_each_member's_sign": {"agree": 2, "disagree": 0}, "on_each_pair's_order": {"agree": 0, "disagree": 0, "too_close_to_tell": 1}, "mean_difference": 0.08, "mean_absolute_difference_as_percent_of_the_mean_size": 6.3, "mean_absolute_difference_in_changes_between_members_as_percent_of_their_mean_size": 80.0}, "rev-vdW-DF2 against r²SCAN+rVV10": {"on_each_member's_sign": {"agree": 2, "disagree": 0}, "on_each_pair's_order": {"agree": 0, "disagree": 0, "too_close_to_tell": 1}, "mean_difference": 0.01, "mean_absolute_difference_as_percent_of_the_mean_size": 0.8, "mean_absolute_difference_in_changes_between_members_as_percent_of_their_mean_size": 40.0}, "CCSD(T) on a cluster against r²SCAN+rVV10": {"on_each_member's_sign": {"agree": 2, "disagree": 0}, "on_each_pair's_order": {"agree": 0, "disagree": 0, "too_close_to_tell": 1}, "mean_difference": 0.31, "mean_absolute_difference_as_percent_of_the_mean_size": 24.3, "mean_absolute_difference_in_changes_between_members_as_percent_of_their_mean_size": 160.0}, "RPBE against r²SCAN+rVV10": {"on_each_member's_sign": {"agree": 2, "disagree": 0}, "on_each_pair's_order": {"agree": 0, "disagree": 0, "too_close_to_tell": 1}, "mean_difference": 0.18, "mean_absolute_difference_as_percent_of_the_mean_size": 14.1, "mean_absolute_difference_in_changes_between_members_as_percent_of_their_mean_size": 40.0}, "ωB97M-V on a cluster against r²SCAN+rVV10": {"on_each_member's_sign": {"agree": 2, "disagree": 0}, "on_each_pair's_order": {"agree": 0, "disagree": 0, "too_close_to_tell": 1}, "mean_difference": 0.23, "mean_absolute_difference_as_percent_of_the_mean_size": 18.0, "mean_absolute_difference_in_changes_between_members_as_percent_of_their_mean_size": 160.0}}}, {"quantity": "the largest rise on the whole way from the reactants to the products, any desorption included, in eV", "methods_and_checks": ["Plane-wave PAW DFT on slabs in VASP 6.6.1, with no zero-point terms. A learned potential proposed the structures, r²SCAN+rVV10 converged them, and any other method is a single point on those. This sort of step missed our check against measurements. Against 4 measured apparent activation energies, of silanes with silica's OH and of water with Al–CH₃, with zero-point terms added, r²SCAN+rVV10 was off by 0.27 eV on average (31% of their mean size), and too low in 2. On the same structures the error was 0.26 eV (30%) in HSE06-D3(BJ), 0.28 eV (33%) in rev-vdW-DF2, 0.48 eV (56%) in RPBE. Of 5 differences over 0.3 eV between those cases, r²SCAN+rVV10 had the right sign in 3, and was off by 0.45 eV (55%) on average. One reference was measured in supercritical CO₂, and one is our slope through two measured rates. No barrier of a metal precursor, or on a nitride, was checked. As a rough test of energies, one molecule's ligand exchanges in r²SCAN+rVV10 released this share of a whole cycle's measured heat, which includes the film's condensation: 72% for Al₂O₃. These checks, and any counts of repeated searches, are from calculations in our DFT code, another code. On our DFT code's structures for 81 cases, VASP's barriers and energies differed from that code's by a mean 0.016 eV in r²SCAN+rVV10 (1.4% of their mean size), by 0.009 eV or less in HSE06-D3(BJ) and RPBE (under 1%), and by 0.031 eV in rev-vdW-DF2 (3%). In the 38 quickest of 64 cases that were repeated whole, r²SCAN+rVV10's values differed by a median 0.013 eV (1%). But three of those searches ended with another path or site, and had values up to fourfold, or 1.5 eV, apart. RPBE has no dispersion term, so can put a state that dispersion binds, as it does a large adsorbed molecule, far too high. The methods' agreement is therefore also counted without it. A value “on a cluster” is a hybrid's on the slab, corrected to the named method on a cluster that is cut from it, and so isn't independent of that hybrid's."], "members": [{"member": "H₂O", "r²SCAN+rVV10": 1.25, "CCSD(T) on a cluster": 1.6, "HSE06-D3(BJ)": 1.35, "rev-vdW-DF2": 1.27, "RPBE": 1.44, "ωB97M-V on a cluster": 1.52}, {"member": "NH₃", "note": "Its own record lists a doubt.", "r²SCAN+rVV10": 1.3, "CCSD(T) on a cluster": 1.57, "HSE06-D3(BJ)": 1.36, "rev-vdW-DF2": 1.3, "RPBE": 1.47, "ωB97M-V on a cluster": 1.49}], "agreement": {"margin": 0.03, "all methods but CCSD(T) on a cluster and RPBE and ωB97M-V on a cluster": {"on_each_member's_sign": {"agree": 2, "disagree": 0}, "on_each_pair's_order": {"agree": 0, "disagree": 0, "too_close_to_tell": 1}}, "all methods": {"on_each_member's_sign": {"agree": 2, "disagree": 0}, "on_each_pair's_order": {"agree": 0, "disagree": 0, "too_close_to_tell": 1}}, "HSE06-D3(BJ) against r²SCAN+rVV10": {"on_each_member's_sign": {"agree": 2, "disagree": 0}, "on_each_pair's_order": {"agree": 0, "disagree": 0, "too_close_to_tell": 1}, "mean_difference": 0.08, "mean_absolute_difference_as_percent_of_the_mean_size": 6.3, "mean_absolute_difference_in_changes_between_members_as_percent_of_their_mean_size": 80.0}, "rev-vdW-DF2 against r²SCAN+rVV10": {"on_each_member's_sign": {"agree": 2, "disagree": 0}, "on_each_pair's_order": {"agree": 0, "disagree": 0, "too_close_to_tell": 1}, "mean_difference": 0.01, "mean_absolute_difference_as_percent_of_the_mean_size": 0.8, "mean_absolute_difference_in_changes_between_members_as_percent_of_their_mean_size": 40.0}, "CCSD(T) on a cluster against r²SCAN+rVV10": {"on_each_member's_sign": {"agree": 2, "disagree": 0}, "on_each_pair's_order": {"agree": 0, "disagree": 0, "too_close_to_tell": 1}, "mean_difference": 0.31, "mean_absolute_difference_as_percent_of_the_mean_size": 24.3, "mean_absolute_difference_in_changes_between_members_as_percent_of_their_mean_size": 160.0}, "RPBE against r²SCAN+rVV10": {"on_each_member's_sign": {"agree": 2, "disagree": 0}, "on_each_pair's_order": {"agree": 0, "disagree": 0, "too_close_to_tell": 1}, "mean_difference": 0.18, "mean_absolute_difference_as_percent_of_the_mean_size": 14.1, "mean_absolute_difference_in_changes_between_members_as_percent_of_their_mean_size": 40.0}, "ωB97M-V on a cluster against r²SCAN+rVV10": {"on_each_member's_sign": {"agree": 2, "disagree": 0}, "on_each_pair's_order": {"agree": 0, "disagree": 0, "too_close_to_tell": 1}, "mean_difference": 0.23, "mean_absolute_difference_as_percent_of_the_mean_size": 18.0, "mean_absolute_difference_in_changes_between_members_as_percent_of_their_mean_size": 160.0}}}, {"quantity": "the saddle's energy from the gas, in eV", "methods_and_checks": ["Plane-wave PAW DFT on slabs in VASP 6.6.1, with no zero-point terms. A learned potential proposed the structures, r²SCAN+rVV10 converged them, and any other method is a single point on those. This sort of step missed our check against measurements. Against 4 measured apparent activation energies, of silanes with silica's OH and of water with Al–CH₃, with zero-point terms added, r²SCAN+rVV10 was off by 0.27 eV on average (31% of their mean size), and too low in 2. On the same structures the error was 0.26 eV (30%) in HSE06-D3(BJ), 0.28 eV (33%) in rev-vdW-DF2, 0.48 eV (56%) in RPBE. Of 5 differences over 0.3 eV between those cases, r²SCAN+rVV10 had the right sign in 3, and was off by 0.45 eV (55%) on average. One reference was measured in supercritical CO₂, and one is our slope through two measured rates. No barrier of a metal precursor, or on a nitride, was checked. As a rough test of energies, one molecule's ligand exchanges in r²SCAN+rVV10 released this share of a whole cycle's measured heat, which includes the film's condensation: 72% for Al₂O₃. These checks, and any counts of repeated searches, are from calculations in our DFT code, another code. On our DFT code's structures for 81 cases, VASP's barriers and energies differed from that code's by a mean 0.016 eV in r²SCAN+rVV10 (1.4% of their mean size), by 0.009 eV or less in HSE06-D3(BJ) and RPBE (under 1%), and by 0.031 eV in rev-vdW-DF2 (3%). In the 38 quickest of 64 cases that were repeated whole, r²SCAN+rVV10's values differed by a median 0.013 eV (1%). But three of those searches ended with another path or site, and had values up to fourfold, or 1.5 eV, apart. RPBE has no dispersion term, so can put a state that dispersion binds, as it does a large adsorbed molecule, far too high. The methods' agreement is therefore also counted without it. A value “on a cluster” is a hybrid's on the slab, corrected to the named method on a cluster that is cut from it, and so isn't independent of that hybrid's."], "members": [{"member": "H₂O", "r²SCAN+rVV10": 0.54, "CCSD(T) on a cluster": 0.98, "HSE06-D3(BJ)": 0.7, "rev-vdW-DF2": 0.62, "RPBE": 1.17, "ωB97M-V on a cluster": 0.86}, {"member": "NH₃", "note": "Its own record lists a doubt.", "r²SCAN+rVV10": 0.53, "CCSD(T) on a cluster": 0.9, "HSE06-D3(BJ)": 0.61, "rev-vdW-DF2": 0.56, "RPBE": 1.09, "ωB97M-V on a cluster": 0.8}], "agreement": {"margin": 0.03, "all methods but CCSD(T) on a cluster and RPBE and ωB97M-V on a cluster": {"on_each_member's_sign": {"agree": 2, "disagree": 0}, "on_each_pair's_order": {"agree": 0, "disagree": 0, "too_close_to_tell": 1}}, "all methods": {"on_each_member's_sign": {"agree": 2, "disagree": 0}, "on_each_pair's_order": {"agree": 0, "disagree": 0, "too_close_to_tell": 1}}, "HSE06-D3(BJ) against r²SCAN+rVV10": {"on_each_member's_sign": {"agree": 2, "disagree": 0}, "on_each_pair's_order": {"agree": 0, "disagree": 0, "too_close_to_tell": 1}, "mean_difference": 0.12, "mean_absolute_difference_as_percent_of_the_mean_size": 22.4, "mean_absolute_difference_in_changes_between_members_as_percent_of_their_mean_size": null}, "rev-vdW-DF2 against r²SCAN+rVV10": {"on_each_member's_sign": {"agree": 2, "disagree": 0}, "on_each_pair's_order": {"agree": 0, "disagree": 0, "too_close_to_tell": 1}, "mean_difference": 0.055, "mean_absolute_difference_as_percent_of_the_mean_size": 10.3, "mean_absolute_difference_in_changes_between_members_as_percent_of_their_mean_size": null}, "CCSD(T) on a cluster against r²SCAN+rVV10": {"on_each_member's_sign": {"agree": 2, "disagree": 0}, "on_each_pair's_order": {"agree": 0, "disagree": 0, "too_close_to_tell": 1}, "mean_difference": 0.405, "mean_absolute_difference_as_percent_of_the_mean_size": 75.7, "mean_absolute_difference_in_changes_between_members_as_percent_of_their_mean_size": null}, "RPBE against r²SCAN+rVV10": {"on_each_member's_sign": {"agree": 2, "disagree": 0}, "on_each_pair's_order": {"agree": 0, "disagree": 0, "too_close_to_tell": 1}, "mean_difference": 0.595, "mean_absolute_difference_as_percent_of_the_mean_size": 111.2, "mean_absolute_difference_in_changes_between_members_as_percent_of_their_mean_size": null}, "ωB97M-V on a cluster against r²SCAN+rVV10": {"on_each_member's_sign": {"agree": 2, "disagree": 0}, "on_each_pair's_order": {"agree": 0, "disagree": 0, "too_close_to_tell": 1}, "mean_difference": 0.295, "mean_absolute_difference_as_percent_of_the_mean_size": 55.1, "mean_absolute_difference_in_changes_between_members_as_percent_of_their_mean_size": null}}}, {"quantity": "the adsorption energy, in eV", "methods_and_checks": ["Plane-wave PAW DFT on slabs in VASP 6.6.1, with no zero-point terms. A learned potential proposed the structures, r²SCAN+rVV10 converged them, and any other method is a single point on those. This sort of step missed our check against measurements. Against 4 measured apparent activation energies, of silanes with silica's OH and of water with Al–CH₃, with zero-point terms added, r²SCAN+rVV10 was off by 0.27 eV on average (31% of their mean size), and too low in 2. On the same structures the error was 0.26 eV (30%) in HSE06-D3(BJ), 0.28 eV (33%) in rev-vdW-DF2, 0.48 eV (56%) in RPBE. Of 5 differences over 0.3 eV between those cases, r²SCAN+rVV10 had the right sign in 3, and was off by 0.45 eV (55%) on average. One reference was measured in supercritical CO₂, and one is our slope through two measured rates. No barrier of a metal precursor, or on a nitride, was checked. As a rough test of energies, one molecule's ligand exchanges in r²SCAN+rVV10 released this share of a whole cycle's measured heat, which includes the film's condensation: 72% for Al₂O₃. These checks, and any counts of repeated searches, are from calculations in our DFT code, another code. On our DFT code's structures for 81 cases, VASP's barriers and energies differed from that code's by a mean 0.016 eV in r²SCAN+rVV10 (1.4% of their mean size), by 0.009 eV or less in HSE06-D3(BJ) and RPBE (under 1%), and by 0.031 eV in rev-vdW-DF2 (3%). In the 38 quickest of 64 cases that were repeated whole, r²SCAN+rVV10's values differed by a median 0.013 eV (1%). But three of those searches ended with another path or site, and had values up to fourfold, or 1.5 eV, apart. RPBE has no dispersion term, so can put a state that dispersion binds, as it does a large adsorbed molecule, far too high. The methods' agreement is therefore also counted without it. A value “on a cluster” is a hybrid's on the slab, corrected to the named method on a cluster that is cut from it, and so isn't independent of that hybrid's."], "members": [{"member": "H₂O", "r²SCAN+rVV10": -0.71, "CCSD(T) on a cluster": -0.63, "HSE06-D3(BJ)": -0.66, "rev-vdW-DF2": -0.65, "RPBE": -0.28, "ωB97M-V on a cluster": -0.65}, {"member": "NH₃", "note": "Its own record lists a doubt.", "r²SCAN+rVV10": -0.77, "CCSD(T) on a cluster": -0.67, "HSE06-D3(BJ)": -0.75, "rev-vdW-DF2": -0.75, "RPBE": -0.38, "ωB97M-V on a cluster": -0.69}], "agreement": {"margin": 0.03, "all methods but CCSD(T) on a cluster and RPBE and ωB97M-V on a cluster": {"on_each_member's_sign": {"agree": 2, "disagree": 0}, "on_each_pair's_order": {"agree": 1, "disagree": 0}}, "all methods": {"on_each_member's_sign": {"agree": 2, "disagree": 0}, "on_each_pair's_order": {"agree": 1, "disagree": 0}}, "HSE06-D3(BJ) against r²SCAN+rVV10": {"on_each_member's_sign": {"agree": 2, "disagree": 0}, "on_each_pair's_order": {"agree": 1, "disagree": 0}, "mean_difference": 0.035, "mean_absolute_difference_as_percent_of_the_mean_size": 4.7, "mean_absolute_difference_in_changes_between_members_as_percent_of_their_mean_size": 50.0}, "rev-vdW-DF2 against r²SCAN+rVV10": {"on_each_member's_sign": {"agree": 2, "disagree": 0}, "on_each_pair's_order": {"agree": 1, "disagree": 0}, "mean_difference": 0.04, "mean_absolute_difference_as_percent_of_the_mean_size": 5.4, "mean_absolute_difference_in_changes_between_members_as_percent_of_their_mean_size": 66.7}, "CCSD(T) on a cluster against r²SCAN+rVV10": {"on_each_member's_sign": {"agree": 2, "disagree": 0}, "on_each_pair's_order": {"agree": 1, "disagree": 0}, "mean_difference": 0.09, "mean_absolute_difference_as_percent_of_the_mean_size": 12.2, "mean_absolute_difference_in_changes_between_members_as_percent_of_their_mean_size": 33.3}, "RPBE against r²SCAN+rVV10": {"on_each_member's_sign": {"agree": 2, "disagree": 0}, "on_each_pair's_order": {"agree": 1, "disagree": 0}, "mean_difference": 0.41, "mean_absolute_difference_as_percent_of_the_mean_size": 55.4, "mean_absolute_difference_in_changes_between_members_as_percent_of_their_mean_size": 66.7}, "ωB97M-V on a cluster against r²SCAN+rVV10": {"on_each_member's_sign": {"agree": 2, "disagree": 0}, "on_each_pair's_order": {"agree": 1, "disagree": 0}, "mean_difference": 0.07, "mean_absolute_difference_as_percent_of_the_mean_size": 9.5, "mean_absolute_difference_in_changes_between_members_as_percent_of_their_mean_size": 33.3}}}, {"quantity": "the reaction energy, in eV", "methods_and_checks": ["Plane-wave PAW DFT on slabs in VASP 6.6.1, with no zero-point terms. A learned potential proposed the structures, r²SCAN+rVV10 converged them, and any other method is a single point on those. This sort of step missed our check against measurements. Against 4 measured apparent activation energies, of silanes with silica's OH and of water with Al–CH₃, with zero-point terms added, r²SCAN+rVV10 was off by 0.27 eV on average (31% of their mean size), and too low in 2. On the same structures the error was 0.26 eV (30%) in HSE06-D3(BJ), 0.28 eV (33%) in rev-vdW-DF2, 0.48 eV (56%) in RPBE. Of 5 differences over 0.3 eV between those cases, r²SCAN+rVV10 had the right sign in 3, and was off by 0.45 eV (55%) on average. One reference was measured in supercritical CO₂, and one is our slope through two measured rates. No barrier of a metal precursor, or on a nitride, was checked. As a rough test of energies, one molecule's ligand exchanges in r²SCAN+rVV10 released this share of a whole cycle's measured heat, which includes the film's condensation: 72% for Al₂O₃. These checks, and any counts of repeated searches, are from calculations in our DFT code, another code. On our DFT code's structures for 81 cases, VASP's barriers and energies differed from that code's by a mean 0.016 eV in r²SCAN+rVV10 (1.4% of their mean size), by 0.009 eV or less in HSE06-D3(BJ) and RPBE (under 1%), and by 0.031 eV in rev-vdW-DF2 (3%). In the 38 quickest of 64 cases that were repeated whole, r²SCAN+rVV10's values differed by a median 0.013 eV (1%). But three of those searches ended with another path or site, and had values up to fourfold, or 1.5 eV, apart. RPBE has no dispersion term, so can put a state that dispersion binds, as it does a large adsorbed molecule, far too high. The methods' agreement is therefore also counted without it. A value “on a cluster” is a hybrid's on the slab, corrected to the named method on a cluster that is cut from it, and so isn't independent of that hybrid's."], "members": [{"member": "H₂O", "r²SCAN+rVV10": -1.46, "CCSD(T) on a cluster": -1.35, "HSE06-D3(BJ)": -1.29, "rev-vdW-DF2": -1.35, "RPBE": -1.06, "ωB97M-V on a cluster": -1.37}, {"member": "NH₃", "note": "Its own record lists a doubt.", "r²SCAN+rVV10": -0.96, "CCSD(T) on a cluster": -0.84, "HSE06-D3(BJ)": -0.84, "rev-vdW-DF2": -0.91, "RPBE": -0.6, "ωB97M-V on a cluster": -0.86}], "agreement": {"margin": 0.03, "all methods but CCSD(T) on a cluster and RPBE and ωB97M-V on a cluster": {"on_each_member's_sign": {"agree": 2, "disagree": 0}, "on_each_pair's_order": {"agree": 1, "disagree": 0}}, "all methods": {"on_each_member's_sign": {"agree": 2, "disagree": 0}, "on_each_pair's_order": {"agree": 1, "disagree": 0}}, "HSE06-D3(BJ) against r²SCAN+rVV10": {"on_each_member's_sign": {"agree": 2, "disagree": 0}, "on_each_pair's_order": {"agree": 1, "disagree": 0}, "mean_difference": 0.145, "mean_absolute_difference_as_percent_of_the_mean_size": 12.0, "mean_absolute_difference_in_changes_between_members_as_percent_of_their_mean_size": 10.0}, "rev-vdW-DF2 against r²SCAN+rVV10": {"on_each_member's_sign": {"agree": 2, "disagree": 0}, "on_each_pair's_order": {"agree": 1, "disagree": 0}, "mean_difference": 0.08, "mean_absolute_difference_as_percent_of_the_mean_size": 6.6, "mean_absolute_difference_in_changes_between_members_as_percent_of_their_mean_size": 12.0}, "CCSD(T) on a cluster against r²SCAN+rVV10": {"on_each_member's_sign": {"agree": 2, "disagree": 0}, "on_each_pair's_order": {"agree": 1, "disagree": 0}, "mean_difference": 0.115, "mean_absolute_difference_as_percent_of_the_mean_size": 9.5, "mean_absolute_difference_in_changes_between_members_as_percent_of_their_mean_size": 2.0}, "RPBE against r²SCAN+rVV10": {"on_each_member's_sign": {"agree": 2, "disagree": 0}, "on_each_pair's_order": {"agree": 1, "disagree": 0}, "mean_difference": 0.38, "mean_absolute_difference_as_percent_of_the_mean_size": 31.4, "mean_absolute_difference_in_changes_between_members_as_percent_of_their_mean_size": 8.0}, "ωB97M-V on a cluster against r²SCAN+rVV10": {"on_each_member's_sign": {"agree": 2, "disagree": 0}, "on_each_pair's_order": {"agree": 1, "disagree": 0}, "mean_difference": 0.095, "mean_absolute_difference_as_percent_of_the_mean_size": 7.9, "mean_absolute_difference_in_changes_between_members_as_percent_of_their_mean_size": 2.0}}}]}